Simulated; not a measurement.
{"formula": "Cr3CoN", "space_group": "Cmcm", "property": "magnetic moments under pressure", "method": {"name": "r²SCAN, from cells of slightly less and more volume with the shape and atoms relaxed, at 0 K", "program": "dft", "known_error": "In our tests of r²SCAN on three strongly magnetic metals, the net moment's fall with pressure was within 12% of the measured one in two of them, but three times too small in YFe₂, and in 29 crystals whose d ln m/d ln V was 1 or more, another meta-GGA found no magnetic order in half, and typically differed by a factor of two in the rest."}, "notes": ["The remaining notes are on the crystal's structure and ground state.", "r²SCAN can give a metal moments that are too large, or that the real one lacks, and can choose the wrong order.", "r²SCAN puts the magnetic metals Cr, Fe and Co too low in energy beside many of their compounds, so this crystal's energy above the hull may be too high."], "caution": "Some of these results are doubtful; see the notes after them.", "values": {"log_moment_slope_with_log_volume": null, "hydrostatic_bulk_modulus_GPa": null}, "structure": {"cell": {"a": 2.724, "b": 10.288, "c": 7.872}, "sites": [["Cr", "4c", 0, 0.0292, 0.25], ["Cr", "8f", 0, 0.361, 0.0343], ["Co", "4c", 0, 0.7482, 0.25], ["N", "4a", 0, 0, 0]], "relaxed_in": "r²SCAN", "starting_structure": "a calculated one from the Alexandria database"}, "ground_state": {"method": "r²SCAN", "program": "dft", "energy_above_hull_meV_per_atom": 238, "magnetic_order": "antiferromagnetic"}, "notes_on_the_results": {"notes": ["Under pressure the cell's shape doesn't follow smoothly, so the numbers that follow may be far off, and don't count as results. With 2% less and more volume (steps of 0.02 in ln V), and the shape and atoms relaxed, in the same magnetic order, the pressure changes by +2.41 and −2.27 GPa, which is a bulk modulus of 117 GPa. Each 1% of volume changes a by 0.36%, b by 0.32% and c by 0.33%. The integral of the spin density's size, which is 1.79 μB per atom, changes by −4.58% when squeezed and by +4.06% when stretched, so d ln m/d ln V is 2.16.", "The remaining notes are on the crystal's structure and ground state.", "Another structure of this formula, one built by analogy with a form of Cr₃IrN, in space group P-4m2, lies 20 meV per atom below the crystal.", "In its magnetic order, a distortion strains the crystal by up to 0.6% and shifts atoms by up to 0.05 Å, which is averaged out in the structure that is given."]}, "run_times": {"this_property": ["r²SCAN relaxation in a fixed cell, 9 runs (20 atoms, 384 k-points, spin-polarised): from 50 s (4 steps) to 9.6 min (5 steps) on 16 vCPUs, summing to 30 min."]}}